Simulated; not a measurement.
{"material": "amorphous SiO₂/largely crystalline HfO₂ with an oxide layer of 75% Al and 25% Ga", "family": "dipole layers between amorphous silica and largely crystalline hafnia", "design": {"dopant": "Ga", "codopant": "Al", "share": 75}, "added_cations_1e14_per_cm2": {"Al": 5.44, "Ga": 1.81}, "method": "Learned potentials made this structure. NEP89 quenched the two films, and PET-MAD relaxed them, and then, with every mass set to 25 u, melted the middle of the stack at 5000 K, held it at 3200 K for 4.5 ps, cooled it to 1400 K in 9 ps and then to 100 K, and relaxed it. r²SCAN at 500 eV (PAW, Γ point, dipole correction) then relaxed it for up to 12 steps, towards 0.12 eV/Å. Atoms tagged 0 stayed where the potentials put them, and those tagged 2 moved as one body. The undoped stacks' and crystalline oxides' values were calculated beforehand in the DFT code, with the same PAW files. A threshold shift is the vacuum step of a blank, which is the same stack with a layer of HfO₂, less this stack's.", "check_against_measurements": "This method missed its check: for six elements, differences between mean shifts were 0.32 V off, where 0.25 was allowed and predicting no change gives 0.44. That supports a large change's direction, and not its size. The other quantities are unchecked. Measured with Al alone, in other stacks: +40 mV for each 10¹⁴/cm² (Suarez-Segovia et al., IEEE Electron Device Letters), and +0.12 V for 0.56 nm of its oxide (Zheng et al., IEEE Transactions on Electron Devices, 2022). No measured shift was compared for Ga.", "limits": "There is no silicon channel, gate metal or fixed charge, and the layer was put at the interface by hand. The potentials have no explicit long-range electrostatics. PET-MAD's energies favour large dipoles more than r²SCAN's do, so it probably exaggerates differences between layers. The slab's free faces can set its gap. The melt's height is fixed by an assumed volume for each oxide, which the added thickness mostly repeats.", "note": "This is one small glass. Its step scatters from glass to glass by 0.6 to 1.2 V, depending on the layer, so only the mean of many is a prediction. A state's shares are as the DFT code divides it among the atoms, and another division would give other shares.", "zero_of_the_shifts": "The blank only adds HfO₂ to HfO₂, which should shift nothing, yet its vacuum step lies 0.26 ± 0.05 V from that of the stack with no layer, for an unknown cause. So the zero of these shifts is unsure by about that much, and those from the blank were mostly more negative than the measured ones.", "threshold_shift_of_all_cells_V": {"mean": 0.193, "standard_error": 0.076, "cells": 128, "mean_from_the_stack_with_no_layer": 0.458}, "r2SCAN": {"vacuum_step_hafnia_less_silica_eV": -1.283, "slab_gap_eV": 4.032, "highest_filled_state_shares": {"O": 0.95, "Si": 0.03, "Hf": 0.01, "Al": 0.02, "Ga": 0.0}, "lowest_empty_state_shares": {"O": 0.47, "Si": 0.01, "Hf": 0.47, "Al": 0.02, "Ga": 0.04}, "threshold_shift_V": -0.546, "largest_force_left_eV_per_angstrom": 0.11, "dopants": {"Al": {"effective_coordination_number": 4.2, "oxygen_bond_angstrom": 1.794, "share_of_its_oxygens_on_Si": 0.38, "share_of_its_oxygens_on_Hf": 0.67}, "Ga": {"effective_coordination_number": 3.37, "oxygen_bond_angstrom": 1.812, "share_of_its_oxygens_on_Si": 0.57, "share_of_its_oxygens_on_Hf": 0.57}}, "Si_O_Si_bridges": 40, "oxygens_on_one_Si": 16, "O_O_bonds": 0}, "structure_from_the_learned_potentials": {"cell_angstrom": [10.5, 10.5, 28.0], "elements": "O O Si O O Si O O O O Si Si O Si O O Si Si Si O Si O O O Si Si O O O O Si Si O O O O Si O O O O O Si O Si Si O Si O O O O Si O O O O O O O O Si O Si Si Si O O Si O O O O O Hf O O O O O O Hf Hf Hf Hf O Hf Hf O O O O O O O Hf O Hf O O O O O O Hf O Hf Hf O O Hf O Hf O O O O O Hf Hf Hf O O Hf O O O Hf O O O Hf Hf O O Hf O O O O Hf Hf O O O O O Al O Ga O O Al O O Ga Al O Al O O Al O Al", "tags": "10011100110111100111001010010100011010000001010000110001011001111111010121122121211112211111222221211221122211222122111111112222111221221211222211111111111111111111", "positions_angstrom": [[1.13, 7.753, 12.858], [4.109, 6.675, 7.268], [1.584, 4.051, 7.791], [9.58, 9.257, 11.884], [6.898, 4.465, 10.922], [4.57, 6.843, 14.295], [2.352, 7.379, 5.515], [8.678, 5.124, 7.408], [1.876, 4.279, 9.402], [8.954, 3.595, 9.536], [1.629, 8.667, 6.235], [8.09, 6.812, 13.122], [5.328, 8.08, 13.643], [2.177, 8.337, 9.355], [7.854, 9.452, 9.841], [1.655, 8.47, 7.861], [7.398, 9.168, 8.324], [1.059, 0.335, 14.079], [10.081, 2.571, 12.908], [5.478, 1.597, 12.338], [3.836, 0.393, 6.093], [2.869, 3.189, 7.323], [5.461, 6.411, 15.681], [0.127, 3.354, 7.627], [2.612, 5.364, 10.349], [7.943, 5.652, 6.044], [7.91, 9.407, 5.224], [1.103, 8.922, 10.383], [6.96, 10.434, 7.404], [3.556, 9.145, 9.424], [5.672, 6.67, 7.688], [6.789, 10.482, 5.783], [5.194, 10.15, 5.543], [2.688, 1.097, 9.916], [4.201, 5.141, 10.599], [5.534, 3.272, 6.449], [0.66, 8.978, 11.923], [0.074, 8.82, 5.747], [6.182, 8.06, 8.383], [6.534, 6.389, 6.356], [7.602, 4.289, 5.172], [2.514, 9.981, 5.841], [3.943, 3.288, 6.094], [5.276, 0.36, 9.994], [9.007, 8.393, 5.95], [8.014, 9.082, 11.422], [3.984, 0.674, 7.698], [2.973, 6.073, 6.262], [8.116, 2.613, 7.075], [3.692, 1.853, 5.339], [0.487, 2.362, 11.594], [2.06, 5.178, 11.874], [9.042, 3.619, 7.922], [3.614, 4.779, 5.439], [7.008, 1.477, 5.139], [2.391, 6.804, 9.744], [8.846, 6.849, 5.397], [4.594, 5.591, 13.294], [5.163, 2.925, 9.893], [8.65, 8.45, 7.548], [5.913, 5.393, 8.656], [3.86, 0.221, 9.242], [8.701, 3.131, 12.303], [8.042, 3.29, 10.836], [5.82, 1.659, 10.759], [5.564, 4.508, 9.984], [9.802, 4.365, 17.466], [7.399, 1.839, 10.526], [7.038, 2.917, 5.909], [7.601, 7.515, 11.723], [1.665, 5.462, 7.013], [8.216, 6.271, 16.922], [0.378, 6.258, 22.855], [1.436, 9.922, 18.529], [8.08, 4.777, 18.582], [8.018, 8.0, 20.846], [5.298, 1.004, 21.041], [9.494, 6.123, 12.678], [8.063, 2.748, 22.801], [8.864, 2.781, 19.132], [0.373, 2.758, 22.86], [5.118, 6.036, 17.64], [2.718, 8.049, 18.672], [2.668, 1.017, 18.749], [10.387, 6.443, 17.244], [0.371, 9.761, 22.861], [6.771, 4.499, 22.428], [7.894, 7.999, 18.523], [6.7, 9.71, 18.862], [3.906, 0.907, 17.128], [6.35, 4.181, 17.698], [3.909, 9.829, 19.187], [8.018, 4.497, 20.843], [8.063, 9.745, 22.807], [5.298, 4.504, 21.038], [1.52, 8.01, 22.432], [0.048, 1.006, 21.044], [7.996, 0.911, 18.761], [2.768, 8.015, 20.845], [1.249, 2.637, 19.148], [0.969, 9.627, 15.118], [8.018, 0.996, 20.848], [5.298, 8.007, 21.04], [1.606, 7.808, 17.049], [2.429, 4.347, 18.784], [0.046, 8.009, 21.045], [4.182, 2.755, 21.327], [6.769, 8.0, 22.431], [7.426, 5.798, 14.155], [7.945, 8.143, 14.27], [1.518, 1.009, 22.435], [8.068, 6.244, 22.801], [9.434, 2.754, 21.33], [1.314, 5.943, 18.62], [5.622, 2.752, 22.855], [2.814, 9.76, 22.806], [9.606, 8.356, 17.303], [6.487, 1.341, 17.512], [0.733, 5.812, 13.428], [4.465, 1.395, 14.002], [4.994, 2.746, 17.179], [3.289, 2.762, 12.534], [6.822, 8.432, 16.714], [5.401, 9.822, 17.315], [2.769, 4.507, 20.842], [2.819, 6.259, 22.796], [2.816, 2.762, 22.804], [9.436, 6.253, 21.329], [0.118, 3.719, 13.937], [0.394, 6.594, 15.245], [3.79, 6.226, 19.212], [9.432, 9.756, 21.332], [6.767, 0.999, 22.432], [9.192, 9.76, 19.24], [5.625, 6.253, 22.852], [4.186, 6.256, 21.324], [3.097, 7.325, 14.748], [0.048, 4.504, 21.044], [9.239, 6.393, 19.203], [9.719, 1.015, 17.497], [1.523, 4.507, 22.43], [4.181, 9.756, 21.331], [5.621, 9.752, 22.859], [2.769, 1.013, 20.849], [2.286, 1.376, 14.482], [3.777, 4.492, 17.272], [7.125, 9.993, 12.392], [10.346, 9.854, 17.832], [4.32, 8.046, 17.47], [2.174, 1.933, 11.361], [10.2, 1.233, 13.884], [1.403, 2.824, 16.8], [7.26, 6.95, 15.544], [1.467, 10.308, 12.566], [2.366, 4.617, 14.411], [1.58, 3.135, 15.059], [3.372, 4.466, 12.981], [6.614, 6.426, 18.925], [1.612, 7.984, 15.29], [5.573, 10.432, 14.936], [4.867, 2.809, 15.193], [10.422, 2.71, 17.871], [3.963, 2.69, 19.131], [6.53, 9.285, 13.866]]}, "structure_after_r2SCAN": {"cell_angstrom": [10.5, 10.5, 28.0], "elements": "O O Si O O Si O O O O Si Si O Si O O Si Si Si O Si O O O Si Si O O O O Si Si O O O O Si O O O O O Si O Si Si O Si O O O O Si O O O O O O O O Si O Si Si Si O O Si O O O O O Hf O O O O O O Hf Hf Hf Hf O Hf Hf O O O O O O O Hf O Hf O O O O O O Hf O Hf Hf O O Hf O Hf O O O O O Hf Hf Hf O O Hf O O O Hf O O O Hf Hf O O Hf O O O O Hf Hf O O O O O Al O Ga O O Al O O Ga Al O Al O O Al O Al", "tags": "10011100110111100111001010010100011010000001010000110001011001111111010121122121211112211111222221211221122211222122111111112222111221221211222211111111111111111111", "positions_angstrom": [[1.045, 8.096, 12.88], [4.109, 6.675, 7.268], [1.584, 4.051, 7.791], [9.529, 9.559, 11.842], [6.806, 4.59, 10.934], [4.432, 7.281, 14.146], [2.352, 7.379, 5.515], [8.678, 5.124, 7.408], [1.866, 4.321, 9.406], [8.901, 3.664, 9.528], [1.629, 8.667, 6.235], [7.998, 7.125, 13.059], [5.174, 8.53, 13.491], [2.136, 8.437, 9.365], [7.867, 9.618, 9.78], [1.655, 8.47, 7.861], [7.398, 9.168, 8.324], [0.936, 0.685, 13.963], [10.034, 2.899, 12.852], [5.314, 1.714, 12.319], [3.836, 0.393, 6.093], [2.869, 3.189, 7.323], [5.311, 6.895, 15.537], [0.127, 3.354, 7.627], [2.543, 5.471, 10.328], [7.943, 5.652, 6.044], [7.91, 9.407, 5.224], [1.047, 9.072, 10.351], [6.96, 10.434, 7.404], [3.507, 9.245, 9.477], [5.672, 6.67, 7.688], [6.789, 10.482, 5.783], [5.194, 10.15, 5.543], [2.696, 1.233, 9.934], [4.129, 5.243, 10.57], [5.534, 3.272, 6.449], [0.604, 9.276, 11.874], [0.074, 8.82, 5.747], [6.182, 8.06, 8.383], [6.534, 6.389, 6.356], [7.602, 4.289, 5.172], [2.514, 9.981, 5.841], [3.943, 3.288, 6.094], [5.268, 0.444, 9.987], [9.007, 8.393, 5.95], [7.976, 9.349, 11.369], [3.984, 0.674, 7.698], [2.973, 6.073, 6.262], [8.116, 2.613, 7.075], [3.692, 1.853, 5.339], [0.493, 2.696, 11.581], [1.959, 5.404, 11.845], [9.042, 3.619, 7.922], [3.614, 4.779, 5.439], [7.008, 1.477, 5.139], [2.312, 6.899, 9.723], [8.846, 6.849, 5.397], [4.449, 6.011, 13.172], [5.103, 3.003, 9.891], [8.65, 8.45, 7.548], [5.913, 5.393, 8.656], [3.839, 0.311, 9.262], [8.646, 3.414, 12.27], [7.961, 3.442, 10.821], [5.762, 1.749, 10.77], [5.488, 4.58, 9.987], [9.674, 4.897, 17.309], [7.341, 1.974, 10.59], [7.038, 2.917, 5.909], [7.537, 7.792, 11.645], [1.665, 5.462, 7.013], [8.065, 6.772, 16.78], [0.127, 6.87, 22.665], [1.226, 10.51, 18.294], [7.887, 5.338, 18.397], [7.768, 8.611, 20.656], [5.047, 1.616, 20.851], [9.406, 6.422, 12.646], [7.812, 3.359, 22.611], [8.651, 3.36, 18.958], [0.122, 3.37, 22.67], [4.908, 6.625, 17.5], [2.533, 8.68, 18.486], [2.436, 1.632, 18.512], [10.216, 6.986, 17.131], [0.12, 10.372, 22.671], [6.52, 5.11, 22.238], [7.697, 8.569, 18.348], [6.512, 10.29, 18.653], [3.732, 1.482, 16.896], [6.151, 4.761, 17.542], [3.679, 10.458, 18.995], [7.768, 5.108, 20.653], [7.812, 10.356, 22.617], [5.047, 5.115, 20.848], [1.27, 8.621, 22.242], [-0.203, 1.618, 20.854], [7.78, 1.493, 18.574], [2.518, 8.627, 20.655], [1.004, 3.251, 19.07], [0.817, 10.002, 15.004], [7.768, 1.607, 20.658], [5.047, 8.619, 20.85], [1.451, 8.288, 16.888], [2.204, 4.92, 18.621], [-0.205, 8.62, 20.855], [3.932, 3.366, 21.137], [6.518, 8.611, 22.241], [7.278, 6.16, 14.088], [7.824, 8.507, 14.149], [1.268, 1.62, 22.245], [7.817, 6.855, 22.611], [9.183, 3.365, 21.14], [1.085, 6.494, 18.522], [5.371, 3.364, 22.665], [2.563, 10.372, 22.616], [9.426, 8.908, 17.134], [6.287, 1.94, 17.343], [0.647, 6.12, 13.381], [4.299, 1.776, 13.982], [4.805, 3.34, 17.004], [3.235, 3.084, 12.489], [6.644, 8.911, 16.55], [5.235, 10.38, 17.089], [2.518, 5.118, 20.652], [2.568, 6.87, 22.606], [2.565, 3.374, 22.614], [9.185, 6.864, 21.139], [0.032, 4.039, 13.908], [0.279, 6.95, 15.154], [3.568, 6.845, 19.029], [9.181, 10.367, 21.143], [6.516, 1.61, 22.242], [8.985, 10.349, 19.047], [5.374, 6.864, 22.662], [3.935, 6.867, 21.134], [2.969, 7.717, 14.638], [-0.203, 5.115, 20.854], [9.028, 6.971, 19.033], [9.512, 1.593, 17.318], [1.272, 5.118, 22.24], [3.93, 10.368, 21.141], [5.37, 10.364, 22.669], [2.518, 1.624, 20.659], [2.141, 1.734, 14.398], [3.577, 5.074, 17.107], [7.079, 10.304, 12.282], [10.126, 10.426, 17.637], [4.131, 8.646, 17.285], [2.161, 2.207, 11.288], [10.069, 1.546, 13.788], [1.32, 3.168, 16.77], [7.097, 7.384, 15.421], [1.392, 10.638, 12.47], [2.282, 4.962, 14.389], [1.485, 3.482, 15.02], [3.304, 4.785, 12.973], [6.421, 6.994, 18.754], [1.46, 8.364, 15.112], [5.479, 10.831, 14.878], [4.732, 3.309, 15.002], [10.229, 3.254, 17.76], [3.739, 3.269, 18.931], [6.416, 9.682, 13.759]]}, "run_times": ["melt and quench of 2 cells with the learned potential PET-MAD, 64 runs (164 atoms): 2,020 to 6,448 s each on 4 vCPUs (AMD EPYC, Intel Xeon).", "r²SCAN relaxation, 128 runs (164 atoms): 102 to 666 s each on 16 vCPUs (AMD EPYC, Intel Xeon).", "HSE06 single point, 4 runs (164 atoms): 408 to 1,128 s each on 16 vCPUs (AMD EPYC, Intel Xeon)."]}